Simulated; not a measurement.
{"formula": "ScHfInAl", "space_group": "P4mm", "property": "plasma frequency and Fermi velocity", "method": {"name": "r²SCAN", "program": "The DFT code and BoltzTraP2 26.3.1", "known_error": "In our tests on 28 metals, its plasma frequencies missed the measured ones by 13% in the median and were mostly too high, most of all in the magnets Fe and FeSn, at 1.7 and 2.6 times the measured."}, "notes": ["BoltzTraP2 interpolated the bands from 234 irreducible k-points. The sums over the Fermi surface are at 300 K, without spin–orbit coupling. The plasma frequency is Drude's, unscreened. All electrons are taken to have one mean free path λ, which isn't calculated. Correlations that make electrons heavier are left out.", "These are the figures of the magnetic order that is given, and can change much with that order.", "The remaining notes are on the crystal's structure and ground state.", "r²SCAN can give a metal moments that are too large, or that the real one lacks, and can choose the wrong order."], "caution": "The crystal's structure or ground state is in some doubt; see the notes after the results.", "structure": {"cell": {"a": 3.054, "c": 8.717}, "sites": [["Sc", "1a", 0, 0, 0], ["Hf", "1a", 0, 0, 0.4667], ["In", "1b", 0.5, 0.5, 0.7323], ["Al", "1b", 0.5, 0.5, 0.2376]], "relaxed_in": "r²SCAN", "starting_structure": "a calculated one from the Alexandria database"}, "values": {"plasma_frequency_eV": 4.06, "rms_fermi_velocity_1e5_m_per_s": 4.38, "resistivity_times_mean_free_path_1e-16_ohm_m2": 14.3, "lowest_plasma_frequency_eV": 2.81, "highest_plasma_frequency_eV": 4.56, "resistivity_times_mean_free_path_along_best_axis_1e-16_ohm_m2": 11.7, "resistivity_times_mean_free_path_along_worst_axis_1e-16_ohm_m2": 25.8, "spin_polarisation_of_current_percent": 6}, "ground_state": {"method": "r²SCAN", "program": "dft", "energy_above_hull_meV_per_atom": 96, "magnetic_order": "ferromagnetic", "kind_of_order_is_decided_in_this_method": false}, "notes_on_the_results": {"notes": ["The plasma frequency is 4.56 eV in the ab plane and 2.81 along c, with a root mean square of 4.06.", "The resistivity times λ is 11.7 × 10⁻¹⁶ Ω m² in the ab plane and 25.8 along c, with a harmonic mean of 14.3.", "The mean plasma frequency is 2.96 eV for the majority spin and 2.78 eV for the minority spin, which add in squares. In these sums the two spins have 0.43 and 0.24 states per eV and atom, with root-mean-square velocities of 4.00 and 4.98 × 10⁵ m/s. With one relaxation time, the current's spin polarisation is 6%, in favour of the majority spin.", "The remaining notes are on the crystal's structure and ground state.", "The magnetic order is undecided, since the lowest states are too close to rank with confidence."]}, "run_times": {"this_property": ["r²SCAN single point with band energies, 3 runs (4 atoms, 3,072 k-points, spin-polarised): from 16 s (bands at 234 k-points) to 21 s (bands at 320 k-points) on 16 vCPUs (AMD EPYC), summing to 54 s.", "BoltzTraP2, band interpolation and Boltzmann transport, 2 runs (4 atoms, 7 bands): 15 s (98 irreducible k-points) and 15 s (234 irreducible k-points) on 4 vCPUs (AMD EPYC).", "Together these used 16 vCPU-minutes."]}}